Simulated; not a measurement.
{"material": "amorphous Si₈₃Ba₁₇ oxide", "family": "silicate glasses and oxynitrides", "design": {"base": "Si", "second": "Ba", "second_percent": 17, "third": null, "third_percent": 0, "fourth": null, "fourth_percent": 0, "nitrogen": 0}, "nominal_atomic_percent": {"Ba": 6.01, "O": 64.66, "Si": 29.33}, "method": "The learned potential PET-MAD-S 1.6 cooled 6 melts of about 99 atoms (starting temperature 4300 to 4500 K) at 94 to 98 K/ps, with its pressure corrected to DFT's, to 45% of their starting temperature, and then to 300 K in a few ps. r²SCAN+rVV10 then relaxed each glass's atoms and volume at 0 K. Springs kept the hot anions from pairing. So fast a quench leaves more disorder than a real glass has, and the composition may really crystallise or unmix. VASP then calculated the cells in r²SCAN+rVV10 at one k-point, without spin. A cell counts as relaxed if no force is over 0.15 eV/Å. A learned potential proposes how the ions follow a strain or a field, and directions in which it slides are pinned. That can leave one cell's modulus a fifth too high. The moduli are Voigt's averages, an upper bound. Neighbours are counted within 1.32 times the cation's usual distance to its three nearest anions, and their means are over the cations. The mean bond length averages each kind of bond's median. The formation energy is from the elements' crystals and molecules, whose runs had their own cutoff and k-meshes, with no correction. The electrons' responses are plain r²SCAN's. The spectrum is of independent electrons on a finer mesh, with the empty bands raised by HSE06's shift. Tauc's line is fitted where α is 30,000 to 200,000 per cm, and no gap is given where it ends well below the cells' lowest transitions. The index is at 633 nm, from ε∞ in a finite field, with that spectrum's dispersion.", "check_against_measurements": {"summary": "Against measurements on dense films and bulk glasses of oxides and oxynitrides, this method's mean error, and its root-mean-square error in a change, were: density 1% low and 5% (45 cases); Young's modulus 18% low and 21% (29 cases); index 1% high and 3% (34 cases); dielectric constant κ 3% low and 37% (76 cases); Tauc gap 13% low and 23% (31 cases, and 1 with no value). Over amorphous materials of all sorts, they were 1% high and 2% for 50 bond lengths, and 1% high and 13% for 53 coordination numbers. No formation energy or thermal conductivity was compared.", "properties": {"density": {"bar": "met", "least_change_taken_as_resolved": "12%"}, "Young's modulus": {"bar": "missed, with an error in a change of 21% (23% among films), against a bar of 11% and 64% for predicting no change", "least_change_taken_as_resolved": "26%"}, "refractive index": {"bar": "missed, with an error in a change of 4.1% among films, against a bar of 3.5% and 19% for predicting no change", "least_change_taken_as_resolved": "7%"}, "dielectric constant κ": {"bar": "missed, with an error in a change of 37% (45% among films), against a bar of 15% and 90% for predicting no change", "least_change_taken_as_resolved": "45%"}, "Tauc gap": {"bar": "missed, with an error in a change of 23%, against a bar of 9% and 39% for predicting no change", "least_change_taken_as_resolved": "26%"}, "mean bond length": {"bar": "missed, with an error in a change of 2.7% among films, against a bar of 2% and 22% for predicting no change", "least_change_taken_as_resolved": "4%"}, "mean coordination number": {"bar": "missed, with an error in a change of 13% (15% among films), against a bar of 10% and 69% for predicting no change", "least_change_taken_as_resolved": "17%"}}}, "density_g_per_cm3": {"mean": 2.926, "standard_error": 0.036, "cells": 6}, "youngs_modulus_gpa": {"mean": 53.363, "standard_error": 2.717, "cells": 6}, "refractive_index": {"mean": 1.538, "standard_error": 0.008, "cells": 4}, "static_dielectric_constant": {"mean": 5.85, "standard_error": 0.063, "cells": 4}, "tauc_gap_ev": {"mean": 6.356, "standard_error": 0.153, "cells": 4}, "mean_coordination": {"mean": 4.529, "standard_error": 0.043, "cells": 6}, "mean_bond_length_angstrom": {"mean": 1.957, "standard_error": 0.016, "cells": 6}, "formation_energy_ev_per_atom": {"mean": -3.041, "standard_error": 0.005, "cells": 6}, "reuss_lower_bound_on_youngs_modulus_gpa": 44.403, "neighbours": {"Ba": {"O": {"number": 7.083, "median_distance_angstrom": 2.87}}, "O": {"Ba": {"number": 0.664, "median_distance_angstrom": 2.87}, "Si": {"number": 1.812, "median_distance_angstrom": 1.623}}, "Si": {"O": {"number": 4.0, "median_distance_angstrom": 1.623}}}, "spectrum": {"note": "Near and below the gap it includes the defect states that so fast a quench leaves.", "photon_energy_ev": [5.4, 5.9, 6.4, 6.9, 7.4, 7.9, 8.4, 8.9, 9.4], "epsilon_2": [0.002, 0.019, 0.059, 0.106, 0.18, 0.361, 0.568, 0.887, 1.207]}, "notes_on_the_results": {"remarks": ["HSE06's highest filled and lowest empty levels at Γ, which may be a defect's, lie 5.28, 5.37, 5.40, 4.75 eV apart in the cells. It puts the six levels on each side of the gap 1.03 eV further apart, on average, than r²SCAN does.", "Tauc's line is fitted to the cells' mean r²SCAN spectrum of independent electrons, raised by that much, where α is 30,000 to 200,000 cm⁻¹. α first reaches 10,000 cm⁻¹ at 6.40 eV and 100,000 cm⁻¹ at 8.15 eV.", "The cells' own indices are 1.546, 1.527, 1.557, 1.523, and those cells' mean density is 2.905 g/cm³."]}, "run_times": ["melt and quench on the learned potential PET-MAD-S 1.6 (with VASP's single points, to correct its pressure), 6 runs (99 atoms): 6,414 to 7,757 s each on 4 vCPUs (AMD EPYC).", "r²SCAN+rVV10 relaxation in VASP, 6 runs (99 atoms): 359 to 2,047 s each on 16 vCPUs (AMD EPYC, Intel Xeon).", "r²SCAN response to a field in VASP, 4 runs (99 atoms): 1,266 to 3,124 s each on 16 vCPUs (AMD EPYC, Intel Xeon).", "r²SCAN response to a field in VASP (again, by damped steps, as the Born charges had missed their sum rule), 3 runs (99 atoms): 2,363 to 4,620 s each on 16 vCPUs (AMD EPYC).", "r²SCAN+rVV10 force constants in VASP, 4 runs (99 atoms): 563 to 1,039 s each on 16 vCPUs (AMD EPYC).", "r²SCAN+rVV10 elastic constants in VASP, 6 runs (99 atoms): 1,166 to 1,891 s each on 16 vCPUs (AMD EPYC).", "HSE06 levels in VASP, 4 runs (99 atoms): 195 to 271 s each on 16 vCPUs (AMD EPYC, Intel Xeon).", "r²SCAN optical spectrum in VASP, 4 runs (99 atoms): 754 to 1,444 s each on 16 vCPUs (AMD EPYC)."]}